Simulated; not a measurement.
{"formula": "SiBr3", "space_group": "C2/m", "property": "refractive index and optical absorption", "method": {"name": "r²SCAN+rVV10 by independent particles, moved to HSE06's gap, without excitons, local fields, phonons or spin–orbit coupling", "program": "dft", "known_error": "In our tests on three crystals of molecules or rare-gas atoms the refractive index was 6 to 9% too high, partly because their relaxed cells are denser than the measured ones."}, "notes": ["The onsets rest on HSE06's gap, which is too narrow in such crystals, and leave out excitons, which lower a real edge and so take back much of that error, or reverse it. In our two tests, that gap lay 0.3 and 0.4 eV above the measured edge of absorption.", "Coordinates of k are in the reciprocal axes of the conventional cell.", "The remaining notes are on the crystal's structure and ground state.", "In a crystal of molecules, the gap in r²SCAN+rVV10 was typically 35 to 45% narrower than by G₀W₀ in our tests."], "values": {"refractive_index_at_long_wavelengths": 1.84, "electronic_permittivity": 3.4, "refractive_index_at_589_nm": 1.88, "refractive_index_at_589_nm_by_polarisation": {"perpendicular to the ab plane": 1.8, "along a": 1.92, "along b": 1.92}, "birefringence_at_long_wavelengths": 0.114, "birefringence_at_589_nm": 0.121, "abbe_number": 29, "onset_of_direct_absorption_at_1_per_μm_eV": 5.2, "onset_above_band_gap_eV": 0.06, "onset_of_direct_absorption_at_10_per_μm_eV": 5.32, "direct_absorption_at_589_nm_per_μm": 0, "efficiency_of_an_ideal_solar_cell_0.5_μm_thick_by_direct_absorption_percent": 0.0}, "structure": {"cell": {"a": 6.578, "b": 11.38, "c": 7.425, "beta": 107.92}, "sites": [["Si", "4i", 0.0494, 0, 0.1644], ["Br", "4i", 0.2435, 0, 0.7506], ["Br", "8j", 0.24, 0.1593, 0.2691]], "relaxed_in": "r²SCAN+rVV10", "starting_structure": "a measured one from the Crystallography Open Database"}, "ground_state": {"method": "r²SCAN+rVV10", "program": "dft", "energy_above_hull_meV_per_atom": 5, "magnetic_order": "none"}, "notes_on_the_results": {"notes": ["Every transition is moved up by 0.63 eV, which makes the least direct gap 5.17 eV, as in HSE06. The band gap in HSE06 is 5.13 eV, and without phonons nothing is absorbed between the two.", "The transition across r²SCAN+rVV10's least direct gap, at the zone-boundary point k = (0, 0, 0.5), is allowed: its Kane energy 2|p|²/m is 1.59 eV, as a mean over polarisations.", "Some polarisation reaches 1 per μm at 5.17 eV, and at 5.33 eV all of them do, a spread of 0.16 eV. The first polarisation lies nearly perpendicular to the ab plane and the last at 8° from a, 89° apart.", "Up to 12 eV, the mean ε₂, smoothed by 0.1 eV, has peaks of 3.6 at 6.0 eV, 3.8 at 7.3 eV, 7.2 at 8.9 eV and 4.3 at 10.6 eV."]}, "run_times": {"this_property": ["HSE06 single point with band energies (8 atoms, 3×3×3 k-mesh, bands at 11 k-points): 10 s on 16 vCPUs (AMD EPYC).", "r²SCAN+rVV10 single point with independent-particle optics (8 atoms, 63 k-points, 71 bands, k·p interpolation between the k-points): 37 s on 4 vCPUs (AMD EPYC).", "r²SCAN+rVV10 single point with independent-particle optics (8 atoms, 63 k-points, 1 k-point for the optics, 26 empty bands): 18 s on 4 vCPUs (AMD EPYC).", "Together these used 6.3 vCPU-minutes."]}}